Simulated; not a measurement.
{"formula": "Ni3GeSe2S2", "space_group": "C2", "property": "magnetic ordering temperature, exchange couplings and magnons", "method": {"name": "r²SCAN linear response, with a classical Monte Carlo", "program": "The DFT code and UppASD 6.0.2"}, "notes": ["The spins are turned slightly, with all the electrons free to relax, and the energy is mapped on E = −Σ J e·e over pairs of unit vectors, so a positive J favours parallel spins.", "The Curie–Weiss temperature is much rougher than an ordering temperature, and can have the wrong sign where couplings compete.", "A coupling's neighbours are the number of such pairs that an atom of its first site has, on average.", "An element's sites are numbered as they come in the structure.", "The remaining notes are on the crystal's structure and ground state.", "r²SCAN's large moments can open a gap in a chalcogenide or pnictide of Fe, Co or Ni that is really a metal, as FeSe is, though a real gap may also be over twice as wide.", "r²SCAN can choose the wrong magnetic order, or give one to a crystal that really has none."], "caution": "Some of these results are doubtful; see the notes after them.", "structure": {"cell": {"a": 11.891, "b": 5.171, "c": 5.372, "beta": 115.61}, "sites": [["Ni", "2a", 0, 0, 0], ["Ni", "4c", 0.2483, 0.4447, 0.2158], ["Ge", "2b", 0, 0.4591, 0.5], ["Se", "4c", 0.1311, 0.7249, 0.3631], ["S", "4c", 0.1257, 0.2086, 0.8657]], "relaxed_in": "r²SCAN", "starting_structure": "a calculated one from the Open Quantum Materials Database"}, "values": {"neel_temperature_K": 231, "mean_field_temperature_K": 360, "curie_weiss_temperature_K": 190, "model_keeps_the_order": true, "magnon_bandwidth_meV": 262, "fastest_magnon_speed_km_per_s": 32, "slowest_magnon_speed_km_per_s": 24, "mean_spins_with_what_they_induce_μB": {"Ni1": 1.24, "Ni2": 1.1}, "chief_couplings": [{"pair": "Ni2–Ni2", "distance_Å": 3.48, "neighbours": 2, "spins": "parallel", "J_meV": 17.5}, {"pair": "Ni2–Ni2", "distance_Å": 3.99, "neighbours": 2, "spins": "opposed", "J_meV": -2.0}, {"pair": "Ni2–Ni2", "distance_Å": 7.73, "neighbours": 1, "spins": "opposed", "J_meV": -5.7}, {"pair": "Ni1–Ni2", "distance_Å": 3.52, "neighbours": 2, "spins": "parallel", "J_meV": 32.8}, {"pair": "Ni1–Ni2", "distance_Å": 3.66, "neighbours": 2, "spins": "parallel", "J_meV": 13.4}, {"pair": "Ni1–Ni2", "distance_Å": 3.92, "neighbours": 2, "spins": "parallel", "J_meV": -0.7}, {"pair": "Ni1–Ni2", "distance_Å": 3.99, "neighbours": 2, "spins": "opposed", "J_meV": 3.5}, {"pair": "Ni1–Ni1", "distance_Å": 6.58, "neighbours": 4, "spins": "opposed", "J_meV": -3.9}]}, "ground_state": {"method": "r²SCAN", "program": "dft", "energy_above_hull_meV_per_atom": 84, "magnetic_order": "antiferromagnetic"}, "notes_on_the_results": {"notes": ["In this calculation it is an insulator, with a gap of 0.13 eV. That is judged on a k-mesh, between whose points so narrow a gap may close. The moment on S (0.10 μB) counts as induced, and not as a spin. Induced moments are by Hirshfeld's partitioning.", "All of one atom's couplings add up to: Ni1 +98.7, Ni2 +90.1 meV. In such a sum each counts as positive where it favours this order. The model fades them out between 7 and 14 Å, and each sum is of the faded ones, though the chief couplings are given whole. In the model, parallel spins lie 22 meV per spin above this order, with the structure held.", "In the model this order is stable against every small turn, so no spiral, canting or other order lies lower.", "The magnons are from linear spin-wave theory without anisotropy. The highest magnons lie above this calculation's gap of about 0.13 eV, though the theory assumes that they lie far below the electrons' own excitations. So their bandwidth may be far too high.", "The response is on a k-mesh of 98 points, with a smearing of 0.05 eV. The DFT code warned that this smearing is too wide for a gap on that mesh, so the couplings may be far from those at 0 K.", "With the same couplings, quantum spins that all had one S would have mean-field and Curie–Weiss temperatures (S + 1)/S times as large as these classical ones. But the model's moments differ in size, and if the real spins do too, no such factor holds.", "For Cr, Mn, Fe and Ni, r²SCAN's couplings are usually too strong (judging by Alaei et al., arXiv:2504.15764). Classical spins order too low, which partly hides that in the temperature."]}, "run_times": {"this_property": ["r²SCAN single point (16 atoms, 64 k-points, spin-polarised, light settings): 11 s on 16 vCPUs (AMD EPYC).", "r²SCAN single point with exchange couplings (16 atoms, 98 k-points, spin-polarised): 7.8 min on 16 vCPUs (Intel Xeon).", "UppASD, classical Heisenberg Monte Carlo temperature scan with the model's ground state and spin waves (6 spins and 702 couplings per cell, supercells of some thousands of spins): 2.3 min on 2 vCPUs (AMD EPYC).", "Together these used 2.2 vCPU-hours."]}}